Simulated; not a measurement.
{"formula": "Sr2LaTaN4", "space_group": "Pmn2_1", "property": "Bader charges", "method": {"name": "r²SCAN, with Bader's analysis of the density", "program": "our DFT code", "known_error": "In our tests on over 100 crystals, our DFT code's and VASP's mean charges of an element differed by 0.01 e in the median, and by about 0.3 e at most, in perchlorates, where our DFT code's match a calculation with all the electrons."}, "notes": ["Sites are numbered by element in the order of the structure's list, and are given only where an element's atoms differ by 0.05 e or more.", "A Bader charge is not an oxidation state: in a salt it's usually smaller, and in an alloy it also counts how the atoms share the space.", "Our own script averages the atoms' charges, and gives any maximum of the density on a bond between two like atoms of a non-metal or metalloid to those atoms.", "The values leave out spin–orbit coupling.", "The remaining notes are on the crystal's structure and ground state.", "The gap in r²SCAN is typically 20 to 30% too narrow, by our tests."], "values": {"mean_charges_e": {"Sr": 1.47, "La": 1.86, "Ta": 2.37, "N": -1.79}, "charges_of_unlike_sites_e": {"N1": -1.79, "N2": -1.72, "N3": -1.83}, "mean_basin_volumes_Å3": {"Sr": 19.3, "La": 22.9, "Ta": 13.2, "N": 20.4}}, "structure": {"cell": {"a": 7.745, "b": 7.073, "c": 5.701}, "sites": [["Sr", "4b", 0.2449, 0.167, 0], ["La", "2a", 0, 0.3609, 0.4941], ["Ta", "2a", 0, 0.6735, 0.9721], ["N", "2a", 0, 0.405, 0.0621], ["N", "2a", 0, 0.6662, 0.6345], ["N", "4b", 0.2183, 0.8053, 0.0495]], "relaxed_in": "r²SCAN", "starting_structure": "a calculated one from the Alexandria database"}, "ground_state": {"method": "r²SCAN", "program": "our DFT code", "energy_above_hull_meV_per_atom": 18, "magnetic_order": "none"}, "run_times": {"this_property": ["Our DFT code, r²SCAN single point with Bader charges (16 atoms, 120 k-points): 42 s on 4 vCPUs (AMD EPYC)."]}}